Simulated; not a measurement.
{"formula": "Sr2Cu3AuAl4", "space_group": "P-4m2", "property": "electric field gradients and quadrupole couplings", "method": {"name": "r²SCAN", "program": "dft", "known_error": "These runs use's own PAW data, which differ from the ground state's."}, "notes": ["The gradients are for atoms at rest. Vzz is the tensor's principal value of largest size. A coupling is the size of eQVzz/h, for the isotope's tabulated quadrupole moment Q (Stone, IAEA, INDC(NDS)-0833, 2021). A site's number counts its element's sites in the structure's order.", "Spin–orbit coupling is left out, which can move the gradients at and beside Au. In our tests it moved some heavy elements' by next to nothing, and Bi's in Bi₂Se₃ by over half."], "caution": "Some of these results are doubtful; see the notes after them.", "values": {"sites": {"Sr": {"Vzz_1e21_V_per_m2": 1.07, "asymmetry": 0.0, "isotope": "87Sr", "quadrupole_coupling_size_MHz": 7.88, "highest_NQR_line_MHz": 1.31}, "Cu1": {"Vzz_1e21_V_per_m2": 0.5, "asymmetry": 0.0, "isotope": "63Cu", "quadrupole_coupling_size_MHz": 2.64, "highest_NQR_line_MHz": 1.32}, "Cu2": {"Vzz_1e21_V_per_m2": null}, "Au": {"Vzz_1e21_V_per_m2": 2.25, "asymmetry": 0.0, "Vzz_axis": "along c", "isotope": "197Au", "quadrupole_coupling_size_MHz": 29.8, "highest_NQR_line_MHz": 14.9}, "Al1": {"Vzz_1e21_V_per_m2": -0.56, "asymmetry": 0.0, "isotope": "27Al", "quadrupole_coupling_size_MHz": 1.97, "highest_NQR_line_MHz": 0.592}, "Al2": {"Vzz_1e21_V_per_m2": -0.49, "asymmetry": 0.0, "isotope": "27Al", "quadrupole_coupling_size_MHz": 1.74, "highest_NQR_line_MHz": 0.522}, "Al3": {"Vzz_1e21_V_per_m2": -0.43, "asymmetry": 0.4, "isotope": "27Al", "quadrupole_coupling_size_MHz": 1.54, "highest_NQR_line_MHz": 0.449}}}, "structure": {"cell": {"a": 4.339, "c": 10.471}, "sites": [["Sr", "2g", 0, 0.5, 0.2509], ["Cu", "1a", 0, 0, 0], ["Cu", "2g", 0, 0.5, 0.6269], ["Au", "1b", 0.5, 0.5, 0], ["Al", "1c", 0.5, 0.5, 0.5], ["Al", "1d", 0, 0, 0.5], ["Al", "2g", 0, 0.5, 0.8739]], "relaxed_in": "r²SCAN", "starting_structure": "a calculated one from the Alexandria database"}, "ground_state": {"method": "r²SCAN", "program": "dft", "energy_above_hull_meV_per_atom": 108, "magnetic_order": "none"}, "notes_on_the_results": {"notes": ["In 10²¹ V/m², Vzz comes out as +0.06 (asymmetry 0.35) at Cu2. That isn't given as a value, since it changes much with the k-points.", "At Au, a coarser mesh of k-points changes the gradient by 15%.", "By Löwdin's projections in the DFT code, Au's d orbitals hold 9.58 electrons, and dxy + dx²−y² − (dxz + dyz)/2 − dz² is 0.00, with z along the axis of Vzz. These counts move charge from anions to cations, so they compare only between sites with like neighbours, and to about 0.03 electron. A positive imbalance makes Vzz more positive, but uneven p orbitals, which aren't counted, often outweigh it.", "The gradient at Au is less sure than the known error says. Those of linear gold(I) were 11 to 38% too small, and those of square-planar gold(III) up to 1.9 mm/s off, most of all where the measured one is near zero.", "At Sr, Cu1, Al1, Al2 and Al3, a coarser mesh of k-points may change the gradient by up to a quarter, or by 0.04 × 10²¹ V/m² where it is small."]}, "run_times": {"this_property": ["r²SCAN single point with electric field gradients (10 atoms, 1,960 k-points): 2.2 min on 4 vCPUs (Intel Xeon).", "r²SCAN single point with electric field gradients on a coarser k-mesh as a check (10 atoms, 968 k-points): 37 s on 4 vCPUs (Intel Xeon).", "r²SCAN single point (10 atoms, 432 k-points): 39 s on 4 vCPUs (Intel Xeon).", "Together these used 14 vCPU-minutes."]}}